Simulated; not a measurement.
{"material": "amorphous Mg₀.₇B₀.₃O₀.₉₉N₀.₁₁ on GaN", "family": "amorphous insulators on GaN and silicon carbide", "design": {"channel": "GaN", "host": "Mg", "guest": "B", "share": 0.3, "nitrogen": 0.1}, "what": "one periodic stack of amorphous Mg₀.₇B₀.₃O₀.₉₉N₀.₁₁ and GaN(0001), with two interfaces", "formula": "Ga120Mg47B20H18N128O74", "method": "Quenched from the melt with the learned potential PET-MAD, and partly relaxed in r²SCAN with the channel's inner planes held. The barriers use this stack's line-up, HSE06 edges for the channel, and dielectric-dependent PBE0 edges for the vibrating glass. The channel is two mirrored halves, whose backs are capped with hydrogen and face each other across a gap.", "check_against_measurements": {"summary": "Barriers for holes were compared with 18 photoemission values from three groups, mostly of simple oxides on GaN. A change of insulator within one group's values was 0.63 eV off, against 1.03 eV for predicting no change, but among the metal oxides alone it was hardly better than predicting no change. Barriers for electrons failed the same check (1.6 eV off, no better than no change), and oxynitrides, the interface's own dipole and the other properties are unchecked.", "properties": {"barrier for holes": {"bar": "missed, with an error in a change of 0.63 eV, where 0.5 was allowed and predicting no change gives 1.03", "least_change_taken_as_resolved": "0.65 eV"}}, "failed": {"barrier for electrons": "an error in a change of 1.63 eV, against a bar of 0.50 and 1.60 for predicting no change"}}, "known_limit": "Against 12 measured cases on GaN and SiC, ten of this method's conduction edges were within about 0.8 eV, as often high as low. MgO's was about 3 eV too low, and that of an oxide of Al and Ti 1.5 eV too high. So a change in the barrier for electrons between insulators was no better than predicting none.", "caveats": ["By our own rule, a cell is partly crystallised if its cations' strongest Bragg peak is over half a perfect crystal's. Glassy ones have 0.15 to 0.4 of it, and some lie between.", "The hybrid's gaps of these glasses can miss those of real films by about 2 eV either way. Silica's is 9.9 eV against a measured 8.9 (Afanas'ev and Stesmans, 2000), and MgO's barriers on GaN are 2.3 eV for holes and 0.1 for electrons, against a measured 1.2 and 2.8 (Supardan and colleagues, 2019)."], "why_null": "On GaN, this method put the conduction edge about 3 eV too low for MgO, and 1.5 eV too high for an oxide of Al and Ti, so it gives no barrier for electrons for insulators like those.", "against_photoemission": "This very pair wasn't compared. In the check's MgO on GaN, the insulator's conduction edge over the channel's valence edge is 2.91 eV below one group's measured value, and the barrier for holes is 1.12 eV above one group's measured value. Nitrogen moves the valence edge, and this design may miss by another amount.", "quench_ps": 13.8, "partly_crystallised": false, "strongest_bragg_peak_of_the_cations": 0.169, "barriers_ev": {"electrons": null, "holes": 1.109}, "r2scan_gap_at_one_k_point_ev": 1.664, "largest_force_left_ev_angstrom": 0.198, "structure_from_learned_potential": {"lattice_angstrom": [[9.567, 5.524, 0.0], [-9.567, 5.524, 0.0], [0.0, 0.0, 47.147]], "sites_fractional": [["Ga", 0.0034, 0.5026, 0.5963], ["Ga", 0.173, 0.8387, 0.5924], ["Ga", 0.9973, 0.0016, 0.594], ["Ga", 0.1709, 0.3415, 0.5949], ["Ga", 0.3391, 0.671, 0.5951], ["Ga", 0.3312, 0.1624, 0.5935], ["Ga", 0.5118, 0.5054, 0.598], ["Ga", 0.6727, 0.8403, 0.5921], ["Ga", 0.5035, 0.0044, 0.5943], ["Ga", 0.6708, 0.3332, 0.5971], ["Ga", 0.8341, 0.6668, 0.5948], ["Ga", 0.8356, 0.1707, 0.5949], ["N", 0.1696, 0.6688, 0.5818], ["N", 0.3367, 0.0026, 0.5795], ["N", 0.1662, 0.1695, 0.582], ["N", 0.3427, 0.5043, 0.5824], ["N", 0.5028, 0.8358, 0.5808], ["N", 0.5012, 0.3328, 0.5834], ["N", 0.6711, 0.6706, 0.5811], ["N", 0.8378, 0.0055, 0.579], ["N", 0.6704, 0.1711, 0.5808], ["N", 0.836, 0.5015, 0.5822], ["N", 0.0014, 0.8354, 0.5823], ["N", 0.0035, 0.3385, 0.5814], ["Ga", 0.1668, 0.6659, 0.5401], ["Ga", 0.3344, 0.0006, 0.5389], ["Ga", 0.1663, 0.1673, 0.5401], ["Ga", 0.3353, 0.5007, 0.5407], ["Ga", 0.4999, 0.8336, 0.5397], ["Ga", 0.5009, 0.3339, 0.5409], ["Ga", 0.6666, 0.6665, 0.5399], ["Ga", 0.8339, 0.0012, 0.5388], ["Ga", 0.6674, 0.1676, 0.54], ["Ga", 0.8336, 0.4995, 0.5405], ["Ga", 0.9995, 0.8334, 0.54], ["Ga", 0.0001, 0.3338, 0.5402], ["N", 0.0, 0.5, 0.5264], ["N", 0.1667, 0.8333, 0.5264], ["N", 0.0, 0.0, 0.5264], ["N", 0.1667, 0.3333, 0.5264], ["N", 0.3333, 0.6667, 0.5264], ["N", 0.3333, 0.1667, 0.5264], ["N", 0.5, 0.5, 0.5264], ["N", 0.6667, 0.8333, 0.5264], ["N", 0.5, 0.0, 0.5264], ["N", 0.6667, 0.3333, 0.5264], ["N", 0.8333, 0.6667, 0.5264], ["N", 0.8333, 0.1667, 0.5264], ["Ga", 0.0, 0.5, 0.4849], ["Ga", 0.1667, 0.8333, 0.4849], ["Ga", 0.0, 0.0, 0.4849], ["Ga", 0.1667, 0.3333, 0.4849], ["Ga", 0.3333, 0.6667, 0.4849], ["Ga", 0.3333, 0.1667, 0.4849], ["Ga", 0.5, 0.5, 0.4849], ["Ga", 0.6667, 0.8333, 0.4849], ["Ga", 0.5, 0.0, 0.4849], ["Ga", 0.6667, 0.3333, 0.4849], ["Ga", 0.8333, 0.6667, 0.4849], ["Ga", 0.8333, 0.1667, 0.4849], ["N", 0.1667, 0.6667, 0.4714], ["N", 0.3333, 1.0, 0.4714], ["N", 0.1667, 0.1667, 0.4714], ["N", 0.3333, 0.5, 0.4714], ["N", 0.5, 0.8333, 0.4714], ["N", 0.5, 0.3333, 0.4714], ["N", 0.6667, 0.6667, 0.4714], ["N", 0.8333, 1.0, 0.4714], ["N", 0.6667, 0.1667, 0.4714], ["N", 0.8333, 0.5, 0.4714], ["N", 0.0, 0.8333, 0.4714], ["N", 1.0, 0.3333, 0.4714], ["Ga", 0.1667, 0.6667, 0.4298], ["Ga", 0.3333, 1.0, 0.4298], ["Ga", 0.1667, 0.1667, 0.4298], ["Ga", 0.3333, 0.5, 0.4298], ["Ga", 0.5, 0.8333, 0.4298], ["Ga", 0.5, 0.3333, 0.4298], ["Ga", 0.6667, 0.6667, 0.4298], ["Ga", 0.8333, 1.0, 0.4298], ["Ga", 0.6667, 0.1667, 0.4298], ["Ga", 0.8333, 0.5, 0.4298], ["Ga", 0.0, 0.8333, 0.4298], ["Ga", 1.0, 0.3333, 0.4298], ["N", 0.0, 0.5, 0.4163], ["N", 0.1667, 0.8333, 0.4163], ["N", 0.0, 0.0, 0.4163], ["N", 0.1667, 0.3333, 0.4163], ["N", 0.3333, 0.6667, 0.4163], ["N", 0.3333, 0.1667, 0.4163], ["N", 0.5, 0.5, 0.4163], ["N", 0.6667, 0.8333, 0.4163], ["N", 0.5, 0.0, 0.4163], ["N", 0.6667, 0.3333, 0.4163], ["N", 0.8333, 0.6667, 0.4163], ["N", 0.8333, 0.1667, 0.4163], ["Ga", 0.0, 0.5, 0.3748], ["Ga", 0.1667, 0.8333, 0.3748], ["Ga", 0.0, 0.0, 0.3748], ["Ga", 0.1667, 0.3333, 0.3748], ["Ga", 0.3333, 0.6667, 0.3748], ["Ga", 0.3333, 0.1667, 0.3748], ["Ga", 0.5, 0.5, 0.3748], ["Ga", 0.6667, 0.8333, 0.3748], ["Ga", 0.5, 0.0, 0.3748], ["Ga", 0.6667, 0.3333, 0.3748], ["Ga", 0.8333, 0.6667, 0.3748], ["Ga", 0.8333, 0.1667, 0.3748], ["N", 0.1667, 0.6667, 0.3612], ["N", 0.3333, 1.0, 0.3612], ["N", 0.1667, 0.1667, 0.3612], ["N", 0.3333, 0.5, 0.3612], ["N", 0.5, 0.8333, 0.3612], ["N", 0.5, 0.3333, 0.3612], ["N", 0.6667, 0.6667, 0.3612], ["N", 0.8333, 1.0, 0.3612], ["N", 0.6667, 0.1667, 0.3612], ["N", 0.8333, 0.5, 0.3612], ["N", 0.0, 0.8333, 0.3612], ["N", 1.0, 0.3333, 0.3612], ["H", 0.3333, 1.0, 0.3396], ["H", 0.1667, 0.1667, 0.3396], ["H", 0.3333, 0.5, 0.3396], ["H", 0.5, 0.8333, 0.3396], ["H", 0.6667, 0.6667, 0.3396], ["H", 0.6667, 0.1667, 0.3396], ["H", 0.8333, 0.5, 0.3396], ["H", 0.0, 0.8333, 0.3396], ["H", 1.0, 0.3333, 0.3396], ["Ga", 0.9929, 0.5016, 0.0021], ["Ga", 0.1585, 0.829, 0.0012], ["Ga", 0.997, 0.999, 0.9986], ["Ga", 0.1573, 0.3345, 0.0001], ["Ga", 0.3312, 0.6679, 0.0004], ["Ga", 0.3305, 0.1614, 0.0005], ["Ga", 0.4882, 0.4898, 0.9988], ["Ga", 0.6644, 0.8346, 0.0002], ["Ga", 0.4981, 0.0013, 0.0019], ["Ga", 0.6632, 0.3335, 0.9963], ["Ga", 0.8254, 0.6649, 0.0013], ["Ga", 0.8329, 0.1678, 0.0021], ["N", 0.1632, 0.6659, 0.0143], ["N", 0.3263, 0.9932, 0.0143], ["N", 0.1647, 0.1686, 0.0122], ["N", 0.3272, 0.4971, 0.0135], ["N", 0.498, 0.8348, 0.014], ["N", 0.4968, 0.3284, 0.0128], ["N", 0.6571, 0.6602, 0.0129], ["N", 0.8326, 0.0005, 0.0139], ["N", 0.6659, 0.17, 0.0133], ["N", 0.8245, 0.4979, 0.0137], ["N", 0.993, 0.8311, 0.0143], ["N", 0.995, 0.3368, 0.0151], ["Ga", 0.1668, 0.6669, 0.0555], ["Ga", 0.3323, 0.9989, 0.0556], ["Ga", 0.1663, 0.1669, 0.0544], ["Ga", 0.3328, 0.4994, 0.0549], ["Ga", 0.5, 0.8335, 0.0552], ["Ga", 0.5005, 0.333, 0.0544], ["Ga", 0.6651, 0.6655, 0.0547], ["Ga", 0.8336, 0.9998, 0.0551], ["Ga", 0.667, 0.1682, 0.0549], ["Ga", 0.8314, 0.4991, 0.0551], ["Ga", 0.9991, 0.8333, 0.0553], ["Ga", 0.9999, 0.334, 0.0559], ["N", 0.0, 0.5, 0.0687], ["N", 0.1667, 0.8333, 0.0687], ["N", 0.0, 0.0, 0.0687], ["N", 0.1667, 0.3333, 0.0687], ["N", 0.3333, 0.6667, 0.0687], ["N", 0.3333, 0.1667, 0.0687], ["N", 0.5, 0.5, 0.0687], ["N", 0.6667, 0.8333, 0.0687], ["N", 0.5, 0.0, 0.0687], ["N", 0.6667, 0.3333, 0.0687], ["N", 0.8333, 0.6667, 0.0687], ["N", 0.8333, 0.1667, 0.0687], ["Ga", 0.0, 0.5, 0.1102], ["Ga", 0.1667, 0.8333, 0.1102], ["Ga", 0.0, 0.0, 0.1102], ["Ga", 0.1667, 0.3333, 0.1102], ["Ga", 0.3333, 0.6667, 0.1102], ["Ga", 0.3333, 0.1667, 0.1102], ["Ga", 0.5, 0.5, 0.1102], ["Ga", 0.6667, 0.8333, 0.1102], ["Ga", 0.5, 0.0, 0.1102], ["Ga", 0.6667, 0.3333, 0.1102], ["Ga", 0.8333, 0.6667, 0.1102], ["Ga", 0.8333, 0.1667, 0.1102], ["N", 0.1667, 0.6667, 0.1238], ["N", 0.3333, 1.0, 0.1238], ["N", 0.1667, 0.1667, 0.1238], ["N", 0.3333, 0.5, 0.1238], ["N", 0.5, 0.8333, 0.1238], ["N", 0.5, 0.3333, 0.1238], ["N", 0.6667, 0.6667, 0.1238], ["N", 0.8333, 1.0, 0.1238], ["N", 0.6667, 0.1667, 0.1238], ["N", 0.8333, 0.5, 0.1238], ["N", 0.0, 0.8333, 0.1238], ["N", 1.0, 0.3333, 0.1238], ["Ga", 0.1667, 0.6667, 0.1653], ["Ga", 0.3333, 1.0, 0.1653], ["Ga", 0.1667, 0.1667, 0.1653], ["Ga", 0.3333, 0.5, 0.1653], ["Ga", 0.5, 0.8333, 0.1653], ["Ga", 0.5, 0.3333, 0.1653], ["Ga", 0.6667, 0.6667, 0.1653], ["Ga", 0.8333, 1.0, 0.1653], ["Ga", 0.6667, 0.1667, 0.1653], ["Ga", 0.8333, 0.5, 0.1653], ["Ga", 0.0, 0.8333, 0.1653], ["Ga", 1.0, 0.3333, 0.1653], ["N", 0.0, 0.5, 0.1788], ["N", 0.1667, 0.8333, 0.1788], ["N", 0.0, 0.0, 0.1788], ["N", 0.1667, 0.3333, 0.1788], ["N", 0.3333, 0.6667, 0.1788], ["N", 0.3333, 0.1667, 0.1788], ["N", 0.5, 0.5, 0.1788], ["N", 0.6667, 0.8333, 0.1788], ["N", 0.5, 0.0, 0.1788], ["N", 0.6667, 0.3333, 0.1788], ["N", 0.8333, 0.6667, 0.1788], ["N", 0.8333, 0.1667, 0.1788], ["Ga", 0.0, 0.5, 0.2203], ["Ga", 0.1667, 0.8333, 0.2203], ["Ga", 0.0, 0.0, 0.2203], ["Ga", 0.1667, 0.3333, 0.2203], ["Ga", 0.3333, 0.6667, 0.2203], ["Ga", 0.3333, 0.1667, 0.2203], ["Ga", 0.5, 0.5, 0.2203], ["Ga", 0.6667, 0.8333, 0.2203], ["Ga", 0.5, 0.0, 0.2203], ["Ga", 0.6667, 0.3333, 0.2203], ["Ga", 0.8333, 0.6667, 0.2203], ["Ga", 0.8333, 0.1667, 0.2203], ["N", 0.1667, 0.6667, 0.2339], ["N", 0.3333, 1.0, 0.2339], ["N", 0.1667, 0.1667, 0.2339], ["N", 0.3333, 0.5, 0.2339], ["N", 0.5, 0.8333, 0.2339], ["N", 0.5, 0.3333, 0.2339], ["N", 0.6667, 0.6667, 0.2339], ["N", 0.8333, 1.0, 0.2339], ["N", 0.6667, 0.1667, 0.2339], ["N", 0.8333, 0.5, 0.2339], ["N", 0.0, 0.8333, 0.2339], ["N", 1.0, 0.3333, 0.2339], ["H", 0.3333, 1.0, 0.2556], ["H", 0.1667, 0.1667, 0.2556], ["H", 0.3333, 0.5, 0.2556], ["H", 0.5, 0.8333, 0.2556], ["H", 0.6667, 0.6667, 0.2556], ["H", 0.6667, 0.1667, 0.2556], ["H", 0.8333, 0.5, 0.2556], ["H", 0.0, 0.8333, 0.2556], ["H", 1.0, 0.3333, 0.2556], ["O", 0.2957, 0.3523, 0.9177], ["O", 0.9619, 0.7942, 0.8676], ["Mg", 0.9951, 0.8527, 0.828], ["O", 0.6201, 0.6426, 0.916], ["B", 0.4058, 0.8524, 0.8525], ["O", 0.0399, 0.2107, 0.6822], ["N", 0.5453, 0.5282, 0.6383], ["O", 0.8807, 0.3576, 0.6886], ["O", 0.5189, 0.1782, 0.6854], ["O", 0.1389, 0.2612, 0.7275], ["O", 0.9815, 0.212, 0.9209], ["O", 0.606, 0.1376, 0.7394], ["B", 0.1758, 0.6013, 0.7448], ["O", 0.953, 0.9929, 0.8161], ["O", 0.9126, 0.3179, 0.7534], ["O", 0.2477, 0.4429, 0.8608], ["N", 0.8508, 0.8837, 0.9001], ["O", 0.2766, 0.1108, 0.6323], ["Mg", 0.9371, 0.8073, 0.6689], ["N", 0.0604, 0.7435, 0.8032], ["Mg", 0.6879, 0.1478, 0.8674], ["Mg", 0.8263, 0.8467, 0.9419], ["O", 0.1633, 0.5174, 0.7224], ["Mg", 0.984, 0.5409, 0.7108], ["O", 0.8525, 0.1884, 0.9626], ["O", 0.8213, 0.4621, 0.739], ["B", 0.0352, 0.0648, 0.7931], ["B", 0.2085, 0.4494, 0.833], ["O", 0.8404, 0.0596, 0.7322], ["Mg", 0.593, 0.7228, 0.7562], ["Mg", 0.3081, 0.4622, 0.7145], ["Mg", 0.6556, 0.146, 0.6542], ["O", 0.9246, 0.752, 0.7467], ["N", 0.5243, 0.9801, 0.8453], ["Mg", 0.5189, 0.8587, 0.6497], ["O", 0.3075, 0.9153, 0.7904], ["O", 0.1096, 0.9699, 0.8993], ["B", 0.6363, 0.3956, 0.8602], ["O", 0.3471, 0.9851, 0.9251], ["B", 0.3729, 0.401, 0.9391], ["Mg", 0.153, 0.9866, 0.9395], ["Mg", 0.7518, 0.1181, 0.7601], ["Mg", 0.944, 0.2533, 0.7153], ["B", 0.9811, 0.2426, 0.9483], ["Mg", 0.1211, 0.8516, 0.762], ["O", 0.3269, 0.1121, 0.9623], ["O", 0.7049, 0.8897, 0.6308], ["B", 0.5565, 0.6841, 0.8957], ["O", 0.9992, 0.9889, 0.9605], ["O", 0.8138, 0.6552, 0.6351], ["N", 0.8396, 0.1488, 0.6347], ["Mg", 0.4978, 0.6763, 0.9454], ["B", 0.2279, 0.9819, 0.6457], ["N", 0.4718, 0.4705, 0.9586], ["Mg", 0.5026, 0.3678, 0.8011], ["Mg", 0.0494, 0.5549, 0.8017], ["O", 0.0791, 0.008, 0.7724], ["Mg", 0.6882, 0.1798, 0.9425], ["B", 0.684, 0.6362, 0.6474], ["Mg", 0.7568, 0.6799, 0.8814], ["O", 0.4669, 0.7286, 0.9053], ["O", 0.1799, 0.3546, 0.6342], ["O", 0.6843, 0.4676, 0.6887], ["Mg", 0.21, 0.3741, 0.7771], ["Mg", 0.18, 0.8813, 0.8745], ["O", 0.0226, 0.6803, 0.6809], ["O", 0.1851, 0.856, 0.6322], ["O", 0.3304, 0.6631, 0.9621], ["O", 0.2176, 0.9428, 0.8341], ["O", 0.9612, 0.9036, 0.708], ["B", 0.8614, 0.4013, 0.7596], ["O", 0.1043, 0.344, 0.9619], ["Mg", 0.5065, 0.004, 0.7073], ["Mg", 0.9902, 0.3256, 0.6536], ["Mg", 0.359, 0.5155, 0.6509], ["Mg", 0.1519, 0.1784, 0.6511], ["Mg", 0.2821, 0.6357, 0.8797], ["B", 0.9838, 0.6703, 0.9593], ["B", 0.973, 0.8931, 0.8899], ["B", 0.1605, 0.25, 0.6981], ["O", 0.5802, 0.6739, 0.8677], ["O", 0.8518, 0.4421, 0.7875], ["O", 0.1413, 0.5235, 0.9055], ["B", 0.4134, 0.7378, 0.7004], ["O", 0.1947, 0.9773, 0.6737], ["Mg", 0.9398, 0.1884, 0.8236], ["O", 0.852, 0.6629, 0.9584], ["O", 0.0795, 0.4203, 0.8245], ["Mg", 0.0164, 0.0614, 0.7379], ["O", 0.4965, 0.0043, 0.6321], ["O", 0.2944, 0.9956, 0.7302], ["B", 0.8733, 0.802, 0.727], ["O", 0.7174, 0.7227, 0.6707], ["O", 0.3263, 0.8362, 0.8779], ["O", 0.2077, 0.5735, 0.7721], ["O", 0.3451, 0.6792, 0.6346], ["N", 0.2948, 0.2945, 0.6863], ["O", 0.3478, 0.7237, 0.8388], ["O", 0.665, 0.8254, 0.9622], ["B", 0.396, 0.0479, 0.95], ["Mg", 0.4344, 0.08, 0.762], ["O", 0.5589, 0.8135, 0.7872], ["Mg", 0.616, 0.5907, 0.702], ["O", 0.9583, 0.0026, 0.6352], ["O", 0.337, 0.7946, 0.6879], ["O", 0.6706, 0.3399, 0.9569], ["Mg", 0.4462, 0.5127, 0.8473], ["Mg", 0.333, 0.1356, 0.6992], ["O", 0.6622, 0.0779, 0.9071], ["Mg", 0.6863, 0.3104, 0.7101], ["Mg", 0.4199, 0.0539, 0.8226], ["Mg", 0.7187, 0.9144, 0.705], ["O", 0.506, 0.0407, 0.9629], ["O", 0.1345, 0.6975, 0.7397], ["O", 0.7642, 0.1356, 0.8017], ["Mg", 0.1858, 0.8326, 0.704], ["O", 0.0649, 0.201, 0.7912], ["Mg", 0.6435, 0.9494, 0.8163], ["O", 0.5004, 0.8054, 0.7229], ["Mg", 0.153, 0.5411, 0.9446], ["O", 0.6352, 0.9909, 0.6804], ["O", 0.4118, 0.622, 0.6879], ["O", 0.6835, 0.3308, 0.6363], ["Mg", 0.6522, 0.4844, 0.9342], ["O", 0.6828, 0.4713, 0.8852], ["O", 0.1051, 0.7983, 0.9612], ["O", 0.013, 0.5075, 0.636], ["N", 0.6116, 0.5459, 0.7776], ["Mg", 0.802, 0.5864, 0.7685], ["Mg", 0.5407, 0.345, 0.6608], ["O", 0.866, 0.1543, 0.8615], ["O", 0.3733, 0.3516, 0.7696], ["O", 0.9932, 0.5505, 0.9627], ["B", 0.4916, 0.4725, 0.7605], ["B", 0.8322, 0.0163, 0.6349], ["Mg", 0.7104, 0.2745, 0.8099], ["Mg", 0.4698, 0.9195, 0.9084], ["Mg", 0.1316, 0.3492, 0.8964], ["B", 0.1943, 0.8578, 0.8093], ["O", 0.5187, 0.2032, 0.7961], ["O", 0.4783, 0.5325, 0.7352], ["O", 0.3188, 0.4881, 0.8137], ["O", 0.686, 0.3102, 0.8504], ["Mg", 0.8441, 0.495, 0.6589], ["O", 0.7328, 0.7613, 0.7263], ["Mg", 0.3719, 0.6919, 0.7989], ["Mg", 0.8371, 0.0597, 0.8972], ["Mg", 0.1773, 0.6883, 0.6523], ["O", 0.5375, 0.4046, 0.8427]]}, "structure_after_r2scan": {"lattice_angstrom": [[9.567, 5.524, 0.0], [-9.567, 5.524, 0.0], [0.0, 0.0, 47.147]], "sites_fractional": [["Ga", 0.0044, 0.5036, 0.597], ["Ga", 0.1731, 0.8389, 0.5931], ["Ga", 0.9977, 0.0031, 0.5945], ["Ga", 0.1718, 0.3419, 0.5956], ["Ga", 0.3398, 0.6715, 0.5958], ["Ga", 0.331, 0.1623, 0.5941], ["Ga", 0.5135, 0.5074, 0.5988], ["Ga", 0.6734, 0.8412, 0.5928], ["Ga", 0.504, 0.0048, 0.5949], ["Ga", 0.6721, 0.3344, 0.5978], ["Ga", 0.8354, 0.6684, 0.5959], ["Ga", 0.8357, 0.1715, 0.5955], ["N", 0.1705, 0.6697, 0.5822], ["N", 0.3369, 0.0027, 0.58], ["N", 0.1669, 0.1702, 0.5822], ["N", 0.3436, 0.505, 0.5828], ["N", 0.5037, 0.8364, 0.5811], ["N", 0.5017, 0.3335, 0.584], ["N", 0.6727, 0.6719, 0.5816], ["N", 0.8381, 0.0065, 0.5794], ["N", 0.6706, 0.172, 0.5812], ["N", 0.8371, 0.5032, 0.5827], ["N", 0.0022, 0.8367, 0.5826], ["N", 0.0043, 0.3393, 0.5819], ["Ga", 0.1669, 0.6661, 0.5405], ["Ga", 0.3345, 0.0006, 0.5393], ["Ga", 0.1664, 0.1675, 0.5403], ["Ga", 0.3355, 0.5009, 0.541], ["Ga", 0.5001, 0.8337, 0.54], ["Ga", 0.501, 0.334, 0.5413], ["Ga", 0.667, 0.6668, 0.5403], ["Ga", 0.834, 0.0014, 0.5392], ["Ga", 0.6674, 0.1677, 0.5404], ["Ga", 0.8338, 0.4998, 0.5409], ["Ga", 0.9994, 0.8335, 0.5403], ["Ga", 0.0003, 0.334, 0.5406], ["N", 0.0, 0.5, 0.5264], ["N", 0.1667, 0.8333, 0.5264], ["N", 0.0, 0.0, 0.5264], ["N", 0.1667, 0.3333, 0.5264], ["N", 0.3333, 0.6667, 0.5264], ["N", 0.3333, 0.1667, 0.5264], ["N", 0.5, 0.5, 0.5264], ["N", 0.6667, 0.8333, 0.5264], ["N", 0.5, 0.0, 0.5264], ["N", 0.6667, 0.3333, 0.5264], ["N", 0.8333, 0.6667, 0.5264], ["N", 0.8333, 0.1667, 0.5264], ["Ga", 0.0, 0.5, 0.4849], ["Ga", 0.1667, 0.8333, 0.4849], ["Ga", 0.0, 0.0, 0.4849], ["Ga", 0.1667, 0.3333, 0.4849], ["Ga", 0.3333, 0.6667, 0.4849], ["Ga", 0.3333, 0.1667, 0.4849], ["Ga", 0.5, 0.5, 0.4849], ["Ga", 0.6667, 0.8333, 0.4849], ["Ga", 0.5, 0.0, 0.4849], ["Ga", 0.6667, 0.3333, 0.4849], ["Ga", 0.8333, 0.6667, 0.4849], ["Ga", 0.8333, 0.1667, 0.4849], ["N", 0.1667, 0.6667, 0.4714], ["N", 0.3333, 1.0, 0.4714], ["N", 0.1667, 0.1667, 0.4714], ["N", 0.3333, 0.5, 0.4714], ["N", 0.5, 0.8333, 0.4714], ["N", 0.5, 0.3333, 0.4714], ["N", 0.6667, 0.6667, 0.4714], ["N", 0.8333, 1.0, 0.4714], ["N", 0.6667, 0.1667, 0.4714], ["N", 0.8333, 0.5, 0.4714], ["N", 0.0, 0.8333, 0.4714], ["N", 1.0, 0.3333, 0.4714], ["Ga", 0.1667, 0.6667, 0.4298], ["Ga", 0.3333, 1.0, 0.4298], ["Ga", 0.1667, 0.1667, 0.4298], ["Ga", 0.3333, 0.5, 0.4298], ["Ga", 0.5, 0.8333, 0.4298], ["Ga", 0.5, 0.3333, 0.4298], ["Ga", 0.6667, 0.6667, 0.4298], ["Ga", 0.8333, 1.0, 0.4298], ["Ga", 0.6667, 0.1667, 0.4298], ["Ga", 0.8333, 0.5, 0.4298], ["Ga", 0.0, 0.8333, 0.4298], ["Ga", 1.0, 0.3333, 0.4298], ["N", 0.0, 0.5, 0.4163], ["N", 0.1667, 0.8333, 0.4163], ["N", 0.0, 0.0, 0.4163], ["N", 0.1667, 0.3333, 0.4163], ["N", 0.3333, 0.6667, 0.4163], ["N", 0.3333, 0.1667, 0.4163], ["N", 0.5, 0.5, 0.4163], ["N", 0.6667, 0.8333, 0.4163], ["N", 0.5, 0.0, 0.4163], ["N", 0.6667, 0.3333, 0.4163], ["N", 0.8333, 0.6667, 0.4163], ["N", 0.8333, 0.1667, 0.4163], ["Ga", 0.0, 0.5, 0.3748], ["Ga", 0.1667, 0.8333, 0.3748], ["Ga", 0.0, 0.0, 0.3748], ["Ga", 0.1667, 0.3333, 0.3748], ["Ga", 0.3333, 0.6667, 0.3748], ["Ga", 0.3333, 0.1667, 0.3748], ["Ga", 0.5, 0.5, 0.3748], ["Ga", 0.6667, 0.8333, 0.3748], ["Ga", 0.5, 0.0, 0.3748], ["Ga", 0.6667, 0.3333, 0.3748], ["Ga", 0.8333, 0.6667, 0.3748], ["Ga", 0.8333, 0.1667, 0.3748], ["N", 0.1667, 0.6667, 0.3612], ["N", 0.3333, 1.0, 0.3612], ["N", 0.1667, 0.1667, 0.3612], ["N", 0.3333, 0.5, 0.3612], ["N", 0.5, 0.8333, 0.3612], ["N", 0.5, 0.3333, 0.3612], ["N", 0.6667, 0.6667, 0.3612], ["N", 0.8333, 1.0, 0.3612], ["N", 0.6667, 0.1667, 0.3612], ["N", 0.8333, 0.5, 0.3612], ["N", 0.0, 0.8333, 0.3612], ["N", 1.0, 0.3333, 0.3612], ["H", 0.3333, 1.0, 0.3396], ["H", 0.1667, 0.1667, 0.3396], ["H", 0.3333, 0.5, 0.3396], ["H", 0.5, 0.8333, 0.3396], ["H", 0.6667, 0.6667, 0.3396], ["H", 0.6667, 0.1667, 0.3396], ["H", 0.8333, 0.5, 0.3396], ["H", 0.0, 0.8333, 0.3396], ["H", 1.0, 0.3333, 0.3396], ["Ga", 0.9943, 0.4995, 0.0019], ["Ga", 0.159, 0.827, 0.0002], ["Ga", 0.999, 0.9985, 0.9994], ["Ga", 0.1592, 0.3322, 0.0002], ["Ga", 0.3323, 0.6657, 1.0], ["Ga", 0.331, 0.157, 0.9986], ["Ga", 0.4907, 0.4886, 0.9992], ["Ga", 0.665, 0.8321, 0.9999], ["Ga", 0.4957, 0.9982, 0.0], ["Ga", 0.6644, 0.3313, 0.9959], ["Ga", 0.8271, 0.6629, 0.0011], ["Ga", 0.8346, 0.1656, 0.0009], ["N", 0.1645, 0.6641, 0.0141], ["N", 0.3265, 0.9918, 0.0136], ["N", 0.1684, 0.1676, 0.0121], ["N", 0.3286, 0.4951, 0.0135], ["N", 0.4987, 0.834, 0.0133], ["N", 0.4968, 0.3244, 0.0122], ["N", 0.6588, 0.6583, 0.013], ["N", 0.8328, 0.9991, 0.0139], ["N", 0.6657, 0.1658, 0.0121], ["N", 0.8259, 0.4959, 0.0136], ["N", 0.994, 0.8298, 0.0141], ["N", 0.9959, 0.3343, 0.0146], ["Ga", 0.167, 0.6668, 0.0552], ["Ga", 0.3323, 0.9988, 0.055], ["Ga", 0.1675, 0.167, 0.0544], ["Ga", 0.3329, 0.4994, 0.0548], ["Ga", 0.5, 0.8337, 0.0548], ["Ga", 0.5001, 0.332, 0.0541], ["Ga", 0.6655, 0.6653, 0.0548], ["Ga", 0.8334, 0.9998, 0.055], ["Ga", 0.6667, 0.1674, 0.0542], ["Ga", 0.8315, 0.4989, 0.055], ["Ga", 0.9993, 0.8331, 0.0552], ["Ga", 0.9997, 0.3336, 0.0557], ["N", 0.0, 0.5, 0.0687], ["N", 0.1667, 0.8333, 0.0687], ["N", 0.0, 0.0, 0.0687], ["N", 0.1667, 0.3333, 0.0687], ["N", 0.3333, 0.6667, 0.0687], ["N", 0.3333, 0.1667, 0.0687], ["N", 0.5, 0.5, 0.0687], ["N", 0.6667, 0.8333, 0.0687], ["N", 0.5, 0.0, 0.0687], ["N", 0.6667, 0.3333, 0.0687], ["N", 0.8333, 0.6667, 0.0687], ["N", 0.8333, 0.1667, 0.0687], ["Ga", 0.0, 0.5, 0.1102], ["Ga", 0.1667, 0.8333, 0.1102], ["Ga", 0.0, 0.0, 0.1102], ["Ga", 0.1667, 0.3333, 0.1102], ["Ga", 0.3333, 0.6667, 0.1102], ["Ga", 0.3333, 0.1667, 0.1102], ["Ga", 0.5, 0.5, 0.1102], ["Ga", 0.6667, 0.8333, 0.1102], ["Ga", 0.5, 0.0, 0.1102], ["Ga", 0.6667, 0.3333, 0.1102], ["Ga", 0.8333, 0.6667, 0.1102], ["Ga", 0.8333, 0.1667, 0.1102], ["N", 0.1667, 0.6667, 0.1238], ["N", 0.3333, 1.0, 0.1238], ["N", 0.1667, 0.1667, 0.1238], ["N", 0.3333, 0.5, 0.1238], ["N", 0.5, 0.8333, 0.1238], ["N", 0.5, 0.3333, 0.1238], ["N", 0.6667, 0.6667, 0.1238], ["N", 0.8333, 1.0, 0.1238], ["N", 0.6667, 0.1667, 0.1238], ["N", 0.8333, 0.5, 0.1238], ["N", 0.0, 0.8333, 0.1238], ["N", 1.0, 0.3333, 0.1238], ["Ga", 0.1667, 0.6667, 0.1653], ["Ga", 0.3333, 1.0, 0.1653], ["Ga", 0.1667, 0.1667, 0.1653], ["Ga", 0.3333, 0.5, 0.1653], ["Ga", 0.5, 0.8333, 0.1653], ["Ga", 0.5, 0.3333, 0.1653], ["Ga", 0.6667, 0.6667, 0.1653], ["Ga", 0.8333, 1.0, 0.1653], ["Ga", 0.6667, 0.1667, 0.1653], ["Ga", 0.8333, 0.5, 0.1653], ["Ga", 0.0, 0.8333, 0.1653], ["Ga", 1.0, 0.3333, 0.1653], ["N", 0.0, 0.5, 0.1788], ["N", 0.1667, 0.8333, 0.1788], ["N", 0.0, 0.0, 0.1788], ["N", 0.1667, 0.3333, 0.1788], ["N", 0.3333, 0.6667, 0.1788], ["N", 0.3333, 0.1667, 0.1788], ["N", 0.5, 0.5, 0.1788], ["N", 0.6667, 0.8333, 0.1788], ["N", 0.5, 0.0, 0.1788], ["N", 0.6667, 0.3333, 0.1788], ["N", 0.8333, 0.6667, 0.1788], ["N", 0.8333, 0.1667, 0.1788], ["Ga", 0.0, 0.5, 0.2203], ["Ga", 0.1667, 0.8333, 0.2203], ["Ga", 0.0, 0.0, 0.2203], ["Ga", 0.1667, 0.3333, 0.2203], ["Ga", 0.3333, 0.6667, 0.2203], ["Ga", 0.3333, 0.1667, 0.2203], ["Ga", 0.5, 0.5, 0.2203], ["Ga", 0.6667, 0.8333, 0.2203], ["Ga", 0.5, 0.0, 0.2203], ["Ga", 0.6667, 0.3333, 0.2203], ["Ga", 0.8333, 0.6667, 0.2203], ["Ga", 0.8333, 0.1667, 0.2203], ["N", 0.1667, 0.6667, 0.2339], ["N", 0.3333, 1.0, 0.2339], ["N", 0.1667, 0.1667, 0.2339], ["N", 0.3333, 0.5, 0.2339], ["N", 0.5, 0.8333, 0.2339], ["N", 0.5, 0.3333, 0.2339], ["N", 0.6667, 0.6667, 0.2339], ["N", 0.8333, 1.0, 0.2339], ["N", 0.6667, 0.1667, 0.2339], ["N", 0.8333, 0.5, 0.2339], ["N", 0.0, 0.8333, 0.2339], ["N", 1.0, 0.3333, 0.2339], ["H", 0.3333, 1.0, 0.2556], ["H", 0.1667, 0.1667, 0.2556], ["H", 0.3333, 0.5, 0.2556], ["H", 0.5, 0.8333, 0.2556], ["H", 0.6667, 0.6667, 0.2556], ["H", 0.6667, 0.1667, 0.2556], ["H", 0.8333, 0.5, 0.2556], ["H", 0.0, 0.8333, 0.2556], ["H", 1.0, 0.3333, 0.2556], ["O", 0.2899, 0.2978, 0.9226], ["O", 0.989, 0.7938, 0.8739], ["Mg", 0.0215, 0.847, 0.8343], ["O", 0.6226, 0.6313, 0.9157], ["B", 0.4028, 0.8289, 0.8538], ["O", 0.0451, 0.212, 0.6844], ["N", 0.5504, 0.5346, 0.6393], ["O", 0.8871, 0.3581, 0.69], ["O", 0.5269, 0.1855, 0.6856], ["O", 0.1461, 0.2582, 0.73], ["O", 0.9947, 0.1946, 0.9203], ["O", 0.6169, 0.151, 0.7413], ["B", 0.1855, 0.6071, 0.7478], ["O", 0.9865, 0.9892, 0.8193], ["O", 0.9212, 0.312, 0.7545], ["O", 0.2713, 0.4327, 0.8614], ["N", 0.8635, 0.8775, 0.9028], ["O", 0.2731, 0.1089, 0.6328], ["Mg", 0.9397, 0.8034, 0.6737], ["N", 0.0762, 0.7296, 0.8094], ["Mg", 0.6894, 0.1373, 0.8682], ["Mg", 0.8371, 0.841, 0.9439], ["O", 0.1739, 0.522, 0.7255], ["Mg", 0.9939, 0.5386, 0.7127], ["O", 0.8559, 0.1836, 0.9609], ["O", 0.8318, 0.4607, 0.7417], ["B", 0.0507, 0.0475, 0.7943], ["B", 0.2223, 0.408, 0.8333], ["O", 0.8409, 0.0516, 0.7338], ["Mg", 0.6128, 0.7015, 0.7655], ["Mg", 0.3175, 0.469, 0.7161], ["Mg", 0.6536, 0.1458, 0.6555], ["O", 0.9065, 0.7435, 0.7571], ["N", 0.5219, 0.9617, 0.85], ["Mg", 0.5211, 0.8588, 0.651], ["O", 0.3237, 0.8928, 0.7955], ["O", 0.1253, 0.0111, 0.8968], ["B", 0.6482, 0.3934, 0.863], ["O", 0.3665, 0.0006, 0.9183], ["B", 0.3758, 0.3765, 0.9416], ["Mg", 0.1565, 0.0885, 0.9348], ["Mg", 0.7531, 0.113, 0.7622], ["Mg", 0.94, 0.242, 0.7161], ["B", 0.9852, 0.2306, 0.9475], ["Mg", 0.1062, 0.8212, 0.7687], ["O", 0.3185, 0.1037, 0.9591], ["O", 0.7063, 0.8901, 0.6315], ["B", 0.5714, 0.6826, 0.8948], ["O", 0.0013, 0.001, 0.9613], ["O", 0.8183, 0.6597, 0.6362], ["N", 0.8379, 0.1498, 0.6355], ["Mg", 0.5011, 0.6693, 0.9442], ["B", 0.2216, 0.98, 0.6463], ["N", 0.4743, 0.4643, 0.9589], ["Mg", 0.482, 0.3485, 0.8059], ["Mg", 0.0689, 0.5403, 0.8053], ["O", 0.1087, 0.0002, 0.7747], ["Mg", 0.6844, 0.1699, 0.9423], ["B", 0.6899, 0.6415, 0.6487], ["Mg", 0.7776, 0.6784, 0.8843], ["O", 0.4778, 0.7239, 0.9035], ["O", 0.1816, 0.3548, 0.635], ["O", 0.6922, 0.4725, 0.6905], ["Mg", 0.2187, 0.3304, 0.7738], ["Mg", 0.2227, 0.9161, 0.8825], ["O", 0.0234, 0.6773, 0.6829], ["O", 0.184, 0.855, 0.6331], ["O", 0.3337, 0.6542, 0.9618], ["O", 0.2355, 0.9413, 0.8377], ["O", 0.9746, 0.8842, 0.7156], ["B", 0.8729, 0.3966, 0.7615], ["O", 0.1082, 0.3318, 0.9614], ["Mg", 0.5024, 0.0091, 0.7104], ["Mg", 0.9917, 0.3257, 0.6545], ["Mg", 0.3619, 0.5176, 0.6523], ["Mg", 0.1516, 0.1786, 0.6524], ["Mg", 0.2807, 0.6134, 0.8787], ["B", 0.9878, 0.664, 0.9595], ["B", 0.9902, 0.901, 0.8918], ["B", 0.1668, 0.2519, 0.7001], ["O", 0.6092, 0.683, 0.8672], ["O", 0.8664, 0.4352, 0.79], ["O", 0.1563, 0.4993, 0.9066], ["B", 0.4067, 0.7391, 0.7017], ["O", 0.1846, 0.9767, 0.6744], ["Mg", 0.9443, 0.1739, 0.8219], ["O", 0.8554, 0.6581, 0.9589], ["O", 0.0941, 0.3887, 0.8257], ["Mg", 0.0192, 0.0581, 0.7427], ["O", 0.4988, 0.0034, 0.6327], ["O", 0.322, 0.0068, 0.7285], ["B", 0.8721, 0.7928, 0.734], ["O", 0.7232, 0.7243, 0.6728], ["O", 0.3139, 0.805, 0.8778], ["O", 0.2254, 0.5891, 0.7748], ["O", 0.3473, 0.6796, 0.6352], ["N", 0.2996, 0.2997, 0.6875], ["O", 0.3595, 0.705, 0.8383], ["O", 0.6686, 0.8156, 0.9621], ["B", 0.3888, 0.0423, 0.9457], ["Mg", 0.4423, 0.1179, 0.7614], ["O", 0.5848, 0.8141, 0.7929], ["Mg", 0.6222, 0.5938, 0.7043], ["O", 0.9608, 0.0095, 0.6351], ["O", 0.3247, 0.7861, 0.6883], ["O", 0.6699, 0.3319, 0.9567], ["Mg", 0.4726, 0.5321, 0.8442], ["Mg", 0.3391, 0.1394, 0.6983], ["O", 0.6746, 0.0735, 0.9075], ["Mg", 0.6937, 0.315, 0.7116], ["Mg", 0.4328, 0.0426, 0.8246], ["Mg", 0.6982, 0.9049, 0.7098], ["O", 0.4925, 0.0284, 0.9606], ["O", 0.1352, 0.6979, 0.742], ["O", 0.7633, 0.1304, 0.8034], ["Mg", 0.1851, 0.8367, 0.7066], ["O", 0.0479, 0.1674, 0.7861], ["Mg", 0.6717, 0.9503, 0.8246], ["O", 0.4886, 0.81, 0.7245], ["Mg", 0.1551, 0.5323, 0.9448], ["O", 0.6304, 0.9892, 0.6826], ["O", 0.4171, 0.6276, 0.6896], ["O", 0.6879, 0.3351, 0.6369], ["Mg", 0.6602, 0.477, 0.9326], ["O", 0.6988, 0.4665, 0.8883], ["O", 0.1079, 0.7885, 0.9617], ["O", 0.0158, 0.5091, 0.6367], ["N", 0.6048, 0.5212, 0.7815], ["Mg", 0.7962, 0.5621, 0.7735], ["Mg", 0.5508, 0.3537, 0.662], ["O", 0.8336, 0.0932, 0.8567], ["O", 0.389, 0.3098, 0.7657], ["O", 0.9929, 0.5404, 0.962], ["B", 0.4972, 0.448, 0.7613], ["B", 0.8327, 0.0182, 0.6356], ["Mg", 0.7144, 0.2728, 0.8116], ["Mg", 0.4826, 0.9156, 0.9033], ["Mg", 0.1591, 0.3349, 0.8979], ["B", 0.2098, 0.845, 0.8147], ["O", 0.5197, 0.1973, 0.7998], ["O", 0.4825, 0.5225, 0.7384], ["O", 0.3174, 0.4096, 0.8137], ["O", 0.693, 0.3033, 0.8528], ["Mg", 0.851, 0.4986, 0.6602], ["O", 0.7334, 0.7585, 0.7303], ["Mg", 0.3884, 0.7508, 0.796], ["Mg", 0.8378, 0.043, 0.8967], ["Mg", 0.1805, 0.6902, 0.654], ["O", 0.5545, 0.4101, 0.8459]]}, "definitions": "The barrier for holes is the channel's valence edge less the insulator's, and that for electrons is the insulator's conduction edge less the channel's. By our own rule, the glass's valence edge passes over one filled level for every 20 anions, which in oxides usually puts it 0.2 to 0.7 eV under the highest, and with nitrogen can put it further. Its conduction edge passes over up to as many empty levels that are spread over fewer than ten atoms.", "run_times": ["r²SCAN and HSE06 on the channel's crystal (4 atoms): 11 s on 16 vCPUs (Intel Xeon).", "melt, quench and vibrations of the glass with PET-MAD, 6 runs (134 atoms): 1,848 to 1,910 s each on 4 vCPUs (AMD EPYC).", "r²SCAN relaxation of the glass in the DFT code, 6 runs (134 atoms): 339 to 821 s each on 16 vCPUs (Intel Xeon).", "levels of the glass in the DFT code, once with HSE06 and twice with dielectric-dependent PBE0, 6 runs (134 atoms): 324 to 904 s each on 16 vCPUs (AMD EPYC, Intel Xeon).", "melt and quench of the insulator on the channel with PET-MAD, 10 runs (317 atoms): 910 to 1,846 s each on 16 vCPUs (AMD EPYC, Intel Xeon).", "r²SCAN relaxation of the stack in the DFT code, 10 runs (407 atoms): 368 to 1,564 s each on 16 vCPUs (Intel Xeon)."]}